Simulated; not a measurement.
{"formula": "NaCu3ZrTe4", "space_group": "P-43m", "property": "band gap", "method": {"name": "HSE06, without phonons or spin–orbit coupling, but for the values that name the coupling", "program": "dft", "known_error": "In our tests on nine compounds of Cu with an early transition metal, HSE06 was usually too wide, by 0.3 eV on average, and in two such oxides of Ag it was within 0.25."}, "notes": ["HSE06's band edges were sought on its k-mesh, at points where the ground state's bands lie at or near their edges, and where its own levels pointed to a narrower gap. So a place that symmetry doesn't fix is usually taken from those bands, and is only rough.", "The change that spin–orbit coupling makes to the gap is from HSE06 made self-consistent with it.", "Coordinates of k are in the reciprocal axes of the conventional cell."], "values": {"band_gap_eV": 2.35, "gap_type": "indirect", "valence_top_at": "R", "conduction_bottom_at": "X", "least_direct_gap_eV": 2.8, "least_direct_gap_at": "near k = (0.5, 0.5, 0.22)", "band_gap_with_spin_orbit_eV": 2.24, "least_direct_gap_with_spin_orbit_eV": 2.77}, "structure": {"cell": {"a": 6.32}, "sites": [["Na", "1a", 0, 0, 0], ["Cu", "3c", 0, 0.5, 0.5], ["Zr", "1b", 0.5, 0.5, 0.5], ["Te", "4e", 0.256, 0.256, 0.256]], "relaxed_in": "r²SCAN+rVV10", "starting_structure": "a calculated one from the Open Quantum Materials Database"}, "ground_state": {"method": "r²SCAN+rVV10", "program": "dft", "energy_above_hull_meV_per_atom": 125, "band_gap_eV": 1.74, "band_gap_with_spin_orbit_eV": 1.68, "magnetic_order": "none"}, "run_times": {"this_property": ["HSE06 single point with band energies, 2 runs (9 atoms): 21 s (3×3×3 k-mesh, bands at 3 k-points) and 32 s (54 k-points, bands at 5 k-points) on 16 vCPUs (Intel Xeon).", "HSE06+SOC single point with band energies (9 atoms, 3×3×3 k-mesh, bands at 3 k-points): 40 s on 32 vCPUs (AMD EPYC).", "Together these used 35 vCPU-minutes."]}}